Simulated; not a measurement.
{"formula": "KAg2CrCl6", "space_group": "R3", "property": "refractive index and optical absorption", "method": {"name": "r²SCAN+U+rVV10 by independent particles, moved to HSE06's gap, without excitons, local fields, phonons or spin–orbit coupling", "program": "dft", "known_error": "We have no test on magnets, and in our tests on 54 other crystals with direct gaps over 1.2 eV, it missed the refractive index measured below the gap by 3% on average."}, "notes": ["In a magnet one shift for all transitions is crude, and those within an ion's own shell, which colour many such crystals, are missing.", "The onsets share the error of HSE06's gap. In our tests on 44 magnetic insulators of 3d metals, HSE06 missed the measured gap, mostly an edge of absorption, by 0.7 eV on average, and was usually too wide.", "Coordinates of k are in the reciprocal axes of the conventional cell.", "The remaining notes are on the crystal's structure and ground state.", "In our tests on five chlorides and bromides, the gap in r²SCAN with a U was up to 1.5 eV too narrow.", "r²SCAN+U+rVV10 can choose the wrong magnetic order, or give one to a crystal that really has none."], "caution": "The crystal's structure or ground state is in some doubt; see the notes after the results.", "values": {"refractive_index_at_long_wavelengths": 1.89, "electronic_permittivity": 3.58, "refractive_index_at_589_nm": 1.96, "refractive_index_at_589_nm_by_polarisation": {"across c": 1.96, "along c": 1.95}, "birefringence_at_long_wavelengths": 0.015, "birefringence_at_589_nm": 0.016, "abbe_number": 16, "onset_of_direct_absorption_at_1_per_μm_eV": 2.98, "onset_above_band_gap_eV": 0.02, "onset_of_direct_absorption_at_10_per_μm_eV": 3.32, "direct_absorption_at_589_nm_per_μm": 0, "efficiency_of_an_ideal_solar_cell_0.5_μm_thick_by_direct_absorption_percent": 4.5}, "structure": {"cell": {"a": 6.777, "c": 18.242}, "sites": [["K", "3a", 0, 0, 0], ["Ag", "3a", 0, 0, 0.1889], ["Ag", "3a", 0, 0, 0.7135], ["Cr", "3a", 0, 0, 0.5146], ["Cl", "9b", 0.0031, 0.2924, 0.4411], ["Cl", "9b", 0.0746, 0.7004, 0.259]], "relaxed_in": "r²SCAN+U+rVV10 (U = 1 eV on Cr)", "starting_structure": "a calculated one from the Alexandria database"}, "ground_state": {"method": "r²SCAN+U+rVV10", "program": "dft", "energy_above_hull_meV_per_atom": 51, "magnetic_order": "ferromagnetic", "kind_of_order_is_decided_in_this_method": false}, "notes_on_the_results": {"notes": ["Every transition is moved up by 1.20 eV, which makes the least direct gap 2.96 eV, as in HSE06. That is also its band gap.", "The transition across r²SCAN+U+rVV10's least direct gap, at the zone-boundary point k = (0, 0.5, 1), is weak: its Kane energy 2|p|²/m is 0.05 eV, as a mean over polarisations (0.06 across c and 0.03 along c). No transition at that point up to 3.0 eV higher has a mean Kane energy of 1 eV.", "The polarisations' onsets lie close together: their spread, from where one reaches 1 per μm to where all do, is 0.04 eV.", "Up to 10 eV, the mean ε₂, smoothed by 0.1 eV, has 5 peaks, of which the lowest in energy and the most prominent are 0.79 at 3.3 eV, 1.2 at 3.8 eV, 3.5 at 6.8 eV and 2.9 at 8.5 eV.", "Sunlight (AM1.5G) offers 2.1 mA/cm² above the band gap of 2.96 eV, of which a film 500 nm thick on a mirror, with no reflection at its front, absorbs 1.8. With only the radiative loss of a perfect absorber with that gap, a film's efficiency would be 4.5%.", "The remaining notes are on the crystal's structure and ground state.", "Started from a learned potential's guess instead, DFT relaxes the crystal into another form, with space group R-3 and 26.15 Å³ per atom, which is 9 meV per atom lower, and which the energy above the hull doesn't count.", "The magnetic order is undecided, since the lowest states are too close to rank with confidence."]}, "run_times": {"this_property": ["HSE06 single point with band energies (10 atoms, 3×3×3 k-mesh, bands at 3 k-points, spin-polarised): 46 s on 16 vCPUs (Intel Xeon).", "r²SCAN+U+rVV10 single point with independent-particle optics (10 atoms, 200 k-points, 103 bands, k·p interpolation between the k-points, spin-polarised): 57 s on 16 vCPUs (Intel Xeon).", "r²SCAN+U+rVV10 single point with independent-particle optics (10 atoms, 200 k-points, 1 k-point for the optics, 23 empty bands, spin-polarised): 49 s on 16 vCPUs (Intel Xeon).", "Together these used 41 vCPU-minutes."]}}